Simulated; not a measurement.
{"conductor": "RhSi (B20)", "space_group": "P2_13 (198)", "shape": "a free-standing (111) film whose faces are the two unlike sides of one cut, with the upper ending in Rh that, as cut, lies 0.81 Å above the next layer, of Si", "atoms_in_the_bare_cut's_repeat": "Rh8Si8", "nominal_thickness_nm_at_r²SCAN's_lattice": 0.54, "series": ["The (111) films of RhSi (B20) whose faces are the two unlike sides of one cut, with the upper ending in Rh that, as cut, lies 0.81 Å above the next layer, of Si"], "about": "The ballistic conductance counts the channels that are open along the current, with the atoms at rest. It's the most that this perfect periodic structure could pass, with ideal contacts, and isn't a resistivity: a real line conducts far less once it's longer than a mean free path, and roughness can scatter its surface's states most.", "method": "Plane-wave PAW DFT in VASP, in r²SCAN, PBEsol, RPBE and PBEsol+SOC, at 450 eV, with the datasets Si and Rh_pv, about 15 Å of vacuum and no dipole correction. The structure is r²SCAN's, and in PBEsol and RPBE it's scaled evenly to that method's own bulk volume, without being relaxed again. PBEsol+SOC adds spin–orbit coupling to PBEsol's converged potential, without further self-consistency. The self-consistent run, which gives the work function, has a Gaussian smearing of 0.06 eV, and k-points that span 60 Å or more. In its fixed potential we took the bands and their slopes at 56 k-points in r²SCAN. Our own script then continued each level linearly across its cell of that mesh, found the chemical potential at 300 K, and averaged the number of open channels over the electrons' energies. The bulk's values are calculated likewise, along the same direction. The nominal thickness is that of a layer that holds the conductor's atoms at the bulk's mean volume for an atom. The excess energy is at 0 K, over as much of the bulk crystal as its atoms make. 1 fΩ m² is 10⁻¹⁵ Ω m², and one quantum is 77.5 µS.", "structure_found_by": "It's a flat cut through the crystal. It keeps r²SCAN's bulk lattice along its plane, in the shortest repeat. PBEsol relaxed all its atoms, both as cut and from a shaken start with no symmetry. The shaken one ended no lower, to within 6 meV, so r²SCAN then relaxed the other. Longer repeats and other packings weren't searched, so it needn't be the lowest form, and a real film might reconstruct or break up. r²SCAN's relaxation has 0.1 eV of smearing, and k-points that span 40 Å or more. With those it also tried a start with parallel moments and one with mixed signs. No moment of 0.1 μB stayed that lowers the cell by 3 meV, so the final runs start with no spin.", "tests": "Our sums gave free electrons' exact conductance within 1% in one, two and three dimensions, but they can miscount at a node or a small gap, usually upwards, unless the mesh there is very fine. Several metals' bulk conductances are within about 1% of those that a second code, our DFT code, gave by another method, and CoSi's and CuAl2's within 3%. A finer mesh moved most tested bulks' by at most about 1%. In seven films, of Cu, Ru, Mo, NiAl, MoP, CoSi and NbAs, a cutoff of 600 eV, 5 Å more vacuum, denser k-points or a finer mesh for the bands moved r²SCAN's conductance by at most 1.1%, its excess energy by 0.4% and its work function by 0.03 eV (0.7%). ", "lab_check": "The conductance hasn't been checked against measurements. The work functions missed our check, on 24 clean faces of ten elements, in films of 1.5 nm or more, against Derry, Kern and Worth's recommended values (as arXiv:1902.07811 quotes them). On average r²SCAN's were 0.28 eV (5.9%) off, PBEsol's 0.20 eV (4.2%) and RPBE's 0.41 eV (8.7%), mostly too low, where our mark was 5%. Their changes between faces were 38 to 43% off, against a mark of 35%, though about 89% had the right sign.", "results": {"r²SCAN": {"ballistic_conductance_along": {"[10-1]": {"in_quanta_of_2e2_over_h_per_nm_of_width": 2.55, "per_area_of_the_cross_section_per_fOhm_m2": 0.365, "the_bulk's_per_fOhm_m2": 0.0981, "over_the_bulk's": 3.72, "quanta_with_the_chemical_potential_shifted_by_eV": {"-0.2": 1.65, "-0.1": 2.39, "+0.1": 2.26, "+0.2": 1.83}}, "[1-21]": {"in_quanta_of_2e2_over_h_per_nm_of_width": 2.55, "per_area_of_the_cross_section_per_fOhm_m2": 0.366, "the_bulk's_per_fOhm_m2": 0.0988, "over_the_bulk's": 3.7, "quanta_with_the_chemical_potential_shifted_by_eV": {"-0.2": 1.66, "-0.1": 2.4, "+0.1": 2.24, "+0.2": 1.83}}}, "density_of_states_at_the_chemical_potential_per_eV_and_atom_of_the_conductor": 0.723, "the_bulk's_density_of_states": 0.126, "mean_of_the_two_faces'_work_functions_eV": 4.86, "excess_energy_eV_per_atom": 0.583, "excess_energy_per_nominal_surface_J_m2": 1.96}, "PBEsol": {"lengths_scaled_by": 0.9973, "ballistic_conductance_along": {"[10-1]": {"in_quanta_of_2e2_over_h_per_nm_of_width": 2.69, "per_area_of_the_cross_section_per_fOhm_m2": 0.386, "the_bulk's_per_fOhm_m2": 0.101, "over_the_bulk's": 3.84, "quanta_with_the_chemical_potential_shifted_by_eV": {"-0.2": 1.85, "-0.1": 2.39, "+0.1": 2.27, "+0.2": 1.86}}, "[1-21]": {"in_quanta_of_2e2_over_h_per_nm_of_width": 2.67, "per_area_of_the_cross_section_per_fOhm_m2": 0.383, "the_bulk's_per_fOhm_m2": 0.101, "over_the_bulk's": 3.77, "quanta_with_the_chemical_potential_shifted_by_eV": {"-0.2": 1.88, "-0.1": 2.4, "+0.1": 2.25, "+0.2": 1.87}}}, "density_of_states_at_the_chemical_potential_per_eV_and_atom_of_the_conductor": 0.788, "the_bulk's_density_of_states": 0.132, "mean_of_the_two_faces'_work_functions_eV": 4.91, "excess_energy_eV_per_atom": 0.637, "excess_energy_per_nominal_surface_J_m2": 2.16}, "RPBE": {"lengths_scaled_by": 1.0112, "ballistic_conductance_along": {"[10-1]": {"in_quanta_of_2e2_over_h_per_nm_of_width": 2.65, "per_area_of_the_cross_section_per_fOhm_m2": 0.375, "the_bulk's_per_fOhm_m2": 0.104, "over_the_bulk's": 3.61, "quanta_with_the_chemical_potential_shifted_by_eV": {"-0.2": 1.74, "-0.1": 2.29, "+0.1": 2.27, "+0.2": 1.77}}, "[1-21]": {"in_quanta_of_2e2_over_h_per_nm_of_width": 2.63, "per_area_of_the_cross_section_per_fOhm_m2": 0.372, "the_bulk's_per_fOhm_m2": 0.105, "over_the_bulk's": 3.56, "quanta_with_the_chemical_potential_shifted_by_eV": {"-0.2": 1.76, "-0.1": 2.29, "+0.1": 2.26, "+0.2": 1.76}}}, "density_of_states_at_the_chemical_potential_per_eV_and_atom_of_the_conductor": 0.833, "the_bulk's_density_of_states": 0.147, "mean_of_the_two_faces'_work_functions_eV": 4.69, "excess_energy_eV_per_atom": 0.49, "excess_energy_per_nominal_surface_J_m2": 1.61}, "PBEsol+SOC": {"lengths_scaled_by": 0.9973, "ballistic_conductance_along": {"[10-1]": {"in_quanta_of_2e2_over_h_per_nm_of_width": 2.54, "per_area_of_the_cross_section_per_fOhm_m2": 0.365, "the_bulk's_per_fOhm_m2": 0.099, "over_the_bulk's": 3.69, "quanta_with_the_chemical_potential_shifted_by_eV": {"-0.2": 1.86, "-0.1": 2.39, "+0.1": 2.24, "+0.2": 1.85}}, "[1-21]": {"in_quanta_of_2e2_over_h_per_nm_of_width": 2.53, "per_area_of_the_cross_section_per_fOhm_m2": 0.363, "the_bulk's_per_fOhm_m2": 0.0995, "over_the_bulk's": 3.65, "quanta_with_the_chemical_potential_shifted_by_eV": {"-0.2": 1.86, "-0.1": 2.4, "+0.1": 2.21, "+0.2": 1.84}}}, "density_of_states_at_the_chemical_potential_per_eV_and_atom_of_the_conductor": 0.748, "the_bulk's_density_of_states": 0.131}}, "agreement_on_the_conductance_per_area": {"[10-1]": {"range_across_methods_as_percent_of_their_mean": 6, "it_is": "above the bulk's in every method"}, "[1-21]": {"range_across_methods_as_percent_of_their_mean": 5, "it_is": "above the bulk's in every method"}}, "inside_the_film": {"about": "In r²SCAN. The shares of the conductance along [10-1] weigh each state by its projections on the atoms' spheres, which favour d orbitals.", "layers": 8, "spacings_of_the_top_layers_in_the_bulk_and_here_A": [[0.812, 0.546], [0.84, 0.755], [0.869, 0.983]], "percent_of_the_conductance_by_layer_from_the_top": [["Rh", 6.1], ["Si3", 4.1], ["Rh3", 36.8], ["Si", 0.7], ["Rh", 11.7], ["Si3", 5.2], ["Rh3", 32.7], ["Si", 2.7]]}, "structure_in_r²SCAN": {"repeat_A": [[6.6266, 0.0, 0.0], [3.3133, 5.7388, 0.0]], "currents'_directions": {"[10-1]": [1.0, 0.0, 0.0], "[1-21]": [0.0, -1.0, 0.0]}, "atoms_A": [["Si", 3.313, 1.913, 7.634], ["Rh", 5.633, 1.368, 8.471], ["Rh", 2.625, 4.194, 8.471], ["Rh", 1.682, 0.176, 8.471], ["Si", 7.671, 2.529, 9.108], ["Si", 7.227, 5.379, 9.108], ["Si", 4.981, 3.57, 9.108], ["Rh", 3.313, 1.913, 10.002], ["Si", 0.0, 0.0, 10.141], ["Rh", 5.786, 5.256, 11.123], ["Rh", 5.808, 2.383, 11.123], ["Rh", 8.286, 3.839, 11.123], ["Si", 4.448, 0.468, 11.878], ["Si", 3.997, 3.618, 11.878], ["Si", 1.495, 1.653, 11.878], ["Rh", 0.0, 0.0, 12.424]]}, "run_times": ["r²SCAN relaxation of a bulk crystal, in VASP, 2 runs (8 atoms): 53 to 181 s each on 16 vCPUs (AMD EPYC).", "r²SCAN bands of a bulk crystal, in VASP (8 atoms): 1,156 s on 32 vCPUs (Intel Xeon).", "PBEsol relaxation of a bulk crystal, in VASP, 2 runs (8 atoms): 17 to 56 s each on 16 vCPUs (AMD EPYC, Intel Xeon).", "PBEsol bands of a bulk crystal, in VASP (8 atoms): 539 s on 32 vCPUs (AMD EPYC).", "RPBE relaxation of a bulk crystal, in VASP, 2 runs (8 atoms): 51 to 68 s each on 16 vCPUs (AMD EPYC, Intel Xeon).", "RPBE bands of a bulk crystal, in VASP (8 atoms): 1,160 s on 32 vCPUs (Intel Xeon).", "PBEsol bands with spin–orbit coupling of a bulk crystal, in VASP (8 atoms): 4,425 s on 32 vCPUs (Intel Xeon).", "PBEsol relaxation of a film, in VASP, 2 runs (16 atoms): 719 to 958 s each on 32 vCPUs (Intel Xeon).", "r²SCAN relaxation of a film, in VASP (16 atoms): 785 s on 32 vCPUs (Intel Xeon).", "r²SCAN single point of a film, in VASP, 2 runs (16 atoms): 708 to 1,447 s each on 32 vCPUs (AMD EPYC, Intel Xeon).", "r²SCAN bands of a film, in VASP (16 atoms): 1,204 s on 32 vCPUs (AMD EPYC).", "r²SCAN single point of a bulk crystal, in VASP (8 atoms): 488 s on 16 vCPUs (AMD EPYC).", "PBEsol bands of a film, in VASP (16 atoms): 577 s on 32 vCPUs (Intel Xeon).", "PBEsol single point of a bulk crystal, in VASP (8 atoms): 172 s on 16 vCPUs (AMD EPYC).", "RPBE bands of a film, in VASP (16 atoms): 498 s on 32 vCPUs (AMD EPYC).", "RPBE single point of a bulk crystal, in VASP (8 atoms): 196 s on 16 vCPUs (AMD EPYC).", "PBEsol bands with spin–orbit coupling of a film, in VASP (16 atoms): 2,966 s on 32 vCPUs (AMD EPYC)."]}